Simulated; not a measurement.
{"what": "Modifying a surface, as before an etch: N replaced by 2 O, on bare HfN(100)", "coverage": "4 exchanges in the cell, which is 4.9 per nm², or 1/2 for each (1×1) cell of the unreconstructed face", "series": "The coverage changes, through 1, 2, 4, 6 and 8 in the cell.", "method": "Plane-wave PAW DFT in our DFT code, with a smooth cutoff centred on 570 eV, a shifted 4×4 mesh, a dipole correction, and Gaussian smearing of 0.2 eV, extrapolated to zero. Slabs and gases were relaxed in r²SCAN+rVV10. RPBE and rev-vdW-DF2 are single points on the r²SCAN+rVV10 structures and lattice, and of those only rev-vdW-DF2 has dispersion. The cell keeps the untreated lattice, so a modified layer can be strained. Energies have no zero-point, thermal or spin–orbit terms, and none is a barrier. Each slab's energy had a search for lower electronic states, spin-polarised ones included. Each gas is the lowest of a few shapes, in each functional's own lowest spin, which needn't be the measured ground state.", "starting_surface": "Hf₃₂N₃₂, over 81.5 Å². The slab was cut from the bulk crystal, with 4 atomic layers. The lowest 2 are held at the bulk's places.", "search": "Basin hopping with short anneals, on the learned potentials PET-MAD-XS and PET-MAD-S (1.6), which have no spin, tried 11,118 structures, with the added atoms on the surface, in its bonds and beneath it. From the lowest, 200 more were tried on another learned potential. The lowest structures on like materials were also tried here, first on a learned potential. The structure shown was missed by this coverage's own search, and made from the lowest on a material with other elements of the same groups. The surface's own atoms could move, but none was added or lost beyond the exchange, which fixes only the net composition. A structure didn't count if a molecule had come off, if two like added atoms had bonded, if one lay among the held atoms, or if it stood over 6 Å above the starting top. DFT calculated 19 of them and relaxed 6, with PET-MAD-S choosing the optimiser's steps. DFT ranked them without spin, apart from the few that had a search for lower states, and then tried 16 of the others again with spin. The lowest in this cell needn't be the real surface's form, nor one that it can reach.", "known_errors": "This surface's values haven't been checked against measurements. On elemental metals, r²SCAN+rVV10 overbound 14 measured adatoms by a mean 12% of their bonds (0.41 eV), and RPBE erred by 5%. Against nine measured enthalpies of reactions among main-group gases, the bare electronic energies were off by a mean 2% (0.16 eV) in r²SCAN+rVV10, 8% in RPBE, 5% in rev-vdW-DF2 and 2% in HSE06. Against four of tungsten's fluorides, which also lack spin–orbit coupling, r²SCAN+rVV10 overbound by a mean 7% (0.9 eV). Removal energies haven't been checked against measurements, and aren't etch rates. They can jump by several eV between coverages, with how well the hole heals. Of about 1,600 whose remaining atoms another calculation also reached, a fifth were over 10% lower with the rest in its lowest known form. RPBE's removal energies can be far below the others'. In one test each on Si, TiN and HfO₂, relaxing the slabs in RPBE at its own volume raised them by 1, 5 and 19% (up to 0.65 eV), which closed under a fifth of that difference. A second search, twice as hard and from another seed, ended over 0.05 eV a cell above or below the first in 3 of 78 plain overlayers, and in 33 of 76 rebuilt layers. Those 33 differed by a median 3% of the mean reaction energy (0.04 eV), and four by over 10%. On the same structures and one k-point, VASP differed from our DFT code by a mean 0.7% in both 173 reaction energies (0.01 eV) and 100 removal energies (0.03 eV). Lower structures can still have been missed. A rebuilt layer's shift of levels depends on the structure that its search ended in, which all the methods share. In 76 such layers a second search moved it by a mean 22% (0.24 eV) in r²SCAN+rVV10, and by up to 2 eV, with a change of sign. It moved 78 plain overlayers' shifts by a mean 4%, and seven of those by 0.05 to 0.5 eV.", "lowest_structure_in_r²SCAN+rVV10": "Back bonds broken in the cell, besides those of the atoms that were exchanged: 1. Added atoms that lie beneath a neighbour: 0. Atoms other than H, N, O, S and halogens that lie over 1.2 Å from the starting places that they best match: 1 Hf (up to 5.6 Å; 1 lifted by over 1.5 Å, and at most 2.4). New bonds among the surface's own atoms: 1 Hf–N.", "reaction_energies_eV (negative is downhill)": [{"reaction": "N(surface) + 2 H₂O(g) → 2 O(surface) + NH₃(g) + 1/2 H₂(g)", "mean_from_the_starting_surface": {"r²SCAN+rVV10": -3.03, "RPBE": -2.46, "rev-vdW-DF2": -2.7}, "methods_on_its_sign": "they agree", "mean_from_2_to_4_in_the_cell": {"r²SCAN+rVV10": -3.76, "RPBE": -3.0, "rev-vdW-DF2": -3.51}}, {"reaction": "N(surface) + O₂(g) → 2 O(surface) + 1/2 N₂(g)", "mean_from_the_starting_surface": {"r²SCAN+rVV10": -7.0, "RPBE": -6.38, "rev-vdW-DF2": -6.71}, "methods_on_its_sign": "they agree"}], "taking_off_an_atom": {"about": "The energy to take one atom of the surface into the gas, alone or with ligands from within 5 Å. PET-MAD-S ranked up to 12 unlike atoms that have enough within that reach, mostly with only their own and the nearest others, and DFT relaxed what the easiest of those left behind. That had no further search, so each value is an upper bound on its reaction's energy in this cell. A lone atom was taken from a modified site. Bonds and moves are net changes, since a like atom can drop into the hole. Only these products were tried.", "from_this_surface": [{"leaves_as": "Hf(g)", "its_unpaired_electrons_in_r²SCAN+rVV10": 2, "energy_eV": {"r²SCAN+rVV10": 6.63, "RPBE": 5.55, "rev-vdW-DF2": 6.82}, "methods_on_the_sign": "they agree", "bonds_cut": {"Hf–N": 3, "Hf–O": 2}, "atoms_tried": 6, "largest_move_of_the_rest_Å": 0.22, "doubts": ["Some of these results are doubtful; see the notes after them."], "notes_on_the_results": {"doubts": ["It's magnetic in r²SCAN+rVV10 (0.9 μB over all atoms) but hardly or not at all in RPBE, so that may be r²SCAN's known excess of magnetism."]}}, {"leaves_as": "HfO₂(g)", "its_unpaired_electrons_in_r²SCAN+rVV10": 0, "energy_eV": {"r²SCAN+rVV10": 10.14, "RPBE": 7.68, "rev-vdW-DF2": 9.45}, "methods_on_the_sign": "they agree", "bonds_cut": {"Hf–N": 3, "Hf–O": 5}, "its_ligands": "It had 2 of its 2 ligands already.", "atoms_tried": 6, "largest_move_of_the_rest_Å": 0.34, "doubts": ["Some of these results are doubtful; see the notes after them."], "notes_on_the_results": {"doubts": ["It's magnetic in r²SCAN+rVV10 (0.9 μB over all atoms) but hardly or not at all in RPBE, so that may be r²SCAN's known excess of magnetism."]}}, {"leaves_as": "NO(g)", "its_unpaired_electrons_in_r²SCAN+rVV10": 1, "energy_eV": {"r²SCAN+rVV10": 10.35, "RPBE": 8.62, "rev-vdW-DF2": 9.62}, "methods_on_the_sign": "they agree", "bonds_cut": {"Hf–N": 6, "Hf–O": 2}, "net_bonds_gained_by_the_rest": {"Hf–O": 1}, "its_ligands": "It had none of its 1 ligand, and took 1 from other atoms.", "atoms_tried": 3, "largest_move_of_the_rest_Å": 1.48, "doubts": ["Some of these results are doubtful; see the notes after them."], "notes_on_the_results": {"doubts": ["It's magnetic in r²SCAN+rVV10 (0.7 μB over all atoms) but hardly or not at all in RPBE, so that may be r²SCAN's known excess of magnetism."]}}], "from_the_starting_surface": [{"leaves_as": "Hf(g)", "its_unpaired_electrons_in_r²SCAN+rVV10": 2, "energy_eV": {"r²SCAN+rVV10": 8.68, "RPBE": 7.59, "rev-vdW-DF2": 8.72}, "methods_on_the_sign": "they agree", "bonds_cut": {"Hf–N": 5}, "atoms_tried": 1, "largest_move_of_the_rest_Å": 0.16}]}, "the_modified_layer": {"about": "All in r²SCAN+rVV10, as means over each group. For the surface's own atoms, two numbers are the values before and after the modification. Bonds are judged by distance. A back bond joins two of the starting surface's atoms, other than H and terminal groups, and counts as broken once it's 25% longer or another atom has gone into it. ICOHP (more negative for a stronger covalent bond, and not a bond energy) and the bond order ICOBI come from our DFT code's own, still provisional projection, and compare only between bonds of the same elements. Bader's charges are left out where their basins are in doubt. Löwdin's depend on the projection, and show only trends.", "added_atoms": [{"atoms": "4 O, bonded to 2 Hf", "height_over_those_Å": 0.85, "Bader_charge_e": -1.26, "Löwdin_charge_e": -0.65, "O–Hf": {"length_Å": 1.971, "range_Å": [1.91, 2.04], "ICOHP_eV": -6.97, "ICOBI": 0.93}}, {"atoms": "4 O, bonded to 4 Hf", "height_over_those_Å": 0.46, "Bader_charge_e": -1.43, "Löwdin_charge_e": -0.7, "O–Hf": {"length_Å": 2.233, "range_Å": [2.13, 2.36], "ICOHP_eV": -3.65, "ICOBI": 0.44}}], "lowest_and_highest_added_atom_over_the_starting_top_Å": [-0.19, 2.04], "mean_distance_to_the_nearest_like_added_atom_Å": {"O": 3.02}, "the_surface's_atoms": [{"atoms": "5 Hf, bonded to 1 O of the added atoms", "rise_Å": 0.02, "Bader_charge_e": [1.97, 2.09], "change_of_Löwdin_charge_e": 0.1, "back_bonds_an_atom": {"before": 5.8, "kept": 5.0, "lost_in_the_exchange": 0.8}, "kept_back_bonds": {"to": "N", "length_Å": [2.253, 2.264], "ICOHP_eV": [-3.64, -3.65], "ICOBI": [0.465, 0.47]}}, {"atoms": "3 Hf, bonded to 2 O of the added atoms", "rise_Å": -0.04, "Bader_charge_e": [2.04, 2.1], "change_of_Löwdin_charge_e": 0.14, "back_bonds_an_atom": {"before": 5.0, "kept": 3.0, "lost_in_the_exchange": 2.0}, "kept_back_bonds": {"to": "N", "length_Å": [2.222, 2.172], "ICOHP_eV": [-4.14, -4.63], "ICOBI": [0.6, 0.679]}}, {"atoms": "3 Hf, bonded to 3 O of the added atoms", "rise_Å": 0.29, "Bader_charge_e": [2.04, 2.42], "change_of_Löwdin_charge_e": 0.32, "back_bonds_an_atom": {"before": 5.0, "kept": 3.0, "lost_in_the_exchange": 2.0}, "kept_back_bonds": {"to": "N", "length_Å": [2.223, 2.296], "ICOHP_eV": [-4.14, -3.51], "ICOBI": [0.6, 0.472]}}, {"atoms": "1 lifted Hf, bonded to 4 O of the added atoms", "rise_Å": 2.36, "Bader_charge_e": [2.04, 2.58], "change_of_Löwdin_charge_e": 0.59, "back_bonds_an_atom": {"before": 5.0, "kept": 0.0, "broken": 1.0, "lost_in_the_exchange": 4.0, "new": {"N": 1.0}}}], "broken_back_bonds_in_the_cell": 1}, "levels_eV": {"work_function_before_and_after": {"r²SCAN+rVV10": [2.45, 3.38], "RPBE": [2.22, 3.26], "rev-vdW-DF2": [2.84, 3.74]}, "its_change": {"r²SCAN+rVV10": 0.93, "RPBE": 1.04, "rev-vdW-DF2": 0.9}}, "other_structures": {"others_that_r²SCAN+rVV10_relaxed_to_within_0.01_to_0.2_eV_a_cell": 3, "some_with_other_sites_or_bonds (which needn't be the next lowest)": [{"r²SCAN+rVV10_energy_above_this_one_eV_a_cell": 0.13, "added_atoms": "4 O bonded to 3 Hf; 2 O bonded to 2 Hf; 2 O bonded to 4 Hf, with at least one of those over 0.6 Å above it. Broken bonds of the surface's own: 8."}]}, "structure": {"about": "Relaxed in r²SCAN+rVV10, in Cartesian Å, and without its 32 deepest atoms.", "cell": [[9.03, 0.0, 0.0], [0.0, 9.03, 0.0], [0.0, 0.0, 26.0]], "added": ["O 6.77 2.48 10.88", "O 6.77 6.51 10.86", "O 4.75 4.47 10.83", "O 8.80 4.47 10.83", "O 2.26 8.96 8.75", "O 2.26 4.65 8.71", "O 4.66 2.24 8.65", "O 8.89 2.24 8.65"], "others": ["Hf 6.77 4.51 11.04", "Hf 6.77 2.15 9.00", "Hf 6.77 6.85 8.96", "Hf 4.43 4.57 8.96", "Hf 0.08 4.57 8.96", "N 6.77 4.48 8.84", "N 6.77 0.02 8.78", "N 0.05 6.78 8.76", "N 4.46 6.78 8.76", "Hf 4.53 8.98 8.66", "Hf 9.02 8.98 8.66", "Hf 2.26 6.83 8.63", "N 4.51 4.51 6.63", "N 0.00 4.51 6.63", "N 6.77 6.76 6.60", "N 6.77 2.25 6.60", "N 2.26 6.78 6.58", "N 4.51 0.00 6.57", "N 0.00 0.00 6.57", "N 2.26 2.27 6.53", "Hf 6.77 4.48 6.50", "Hf 6.77 0.02 6.49", "Hf 4.48 2.29 6.48", "Hf 0.04 2.29 6.48", "Hf 2.26 0.10 6.47", "Hf 4.55 6.74 6.47", "Hf 9.00 6.74 6.47", "Hf 2.26 4.44 6.45"]}, "run_times": ["r²SCAN+rVV10 relaxation of the starting surface in our DFT code, with other functionals' single points (64 atoms): 7,246 s on 16 vCPUs (Intel Xeon).", "r²SCAN+rVV10 relaxations of a gas in our DFT code, with other functionals' single points, 8 runs (1 to 4 atoms): 29 to 1,340 s each on 8 vCPUs (AMD EPYC, AMD EPYC 9755, Intel Xeon).", "relaxations with the treatment undone, on the learned potential PET-MAD-S (1.6): 55 s on 32 vCPUs (AMD EPYC 9755).", "r²SCAN+rVV10 relaxations of the surfaces that products leave behind, in our DFT code, with other functionals' single points, 2 runs (63 to 66 atoms): 1,274 to 12,084 s each on 32 vCPUs (AMD EPYC, Intel Xeon 6975P-C).", "basin hopping on the learned potentials PET-MAD-XS and PET-MAD-S (1.6), 2 runs (68 atoms): 947 to 1,188 s each on 16 vCPUs (AMD EPYC, Intel Xeon).", "random changes to structures, with no calculation: 7 s on 4 vCPUs (Intel Xeon).", "relaxations with a learned potential, and not DFT, 3 runs (68 atoms): 1 to 21 s each on one shared H100.", "r²SCAN+rVV10 relaxations of a coverage's candidates in our DFT code, with other functionals' single points, 3 runs (68 atoms): 2,838 to 9,454 s each on 32 vCPUs (AMD EPYC 9755, Intel Xeon)."]}